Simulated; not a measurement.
{"formula": "YF3", "space_group": "Pnma", "property": "large polarons", "method": {"name": "r²SCAN, by Fröhlich's model and Feynman's solution of it, from the band masses, the Born charges and the vibrations at Γ", "program": "dft", "known_error": "In our tests on six simple semiconductors and halides, the electrons' coupling lay within 20% of the value that follows from measurements in five (listed by Devreese, arXiv:cond-mat/0004497) and was half of it in CuCl (whose measured phonon we took from memory), and holes, edges of d or f bands and compounds of Pb, Bi or Po weren't tested."}, "notes": ["Masses are in electron masses, at the polar phonons' energy from each band edge, and α is the Fröhlich coupling. The model leaves out short-range forces, which can trap a carrier whatever its α.", "Here k is in the reciprocal vectors of the cell that is given.", "The remaining notes are on the crystal's structure and ground state.", "The gap of a halide in r²SCAN is typically 25 to 35% too narrow, by our tests."], "structure": {"cell": {"a": 6.376, "b": 6.863, "c": 4.377}, "sites": [["Y", "4c", 0.1311, 0.25, 0.062], ["F", "4c", 0.4774, 0.25, 0.9118], ["F", "8d", 0.1653, 0.5632, 0.8796]], "relaxed_in": "r²SCAN", "starting_structure": "a measured one from the Crystallography Open Database"}, "values": {"electron_frohlich_coupling": 8.71, "electron_polaron_binding_meV": null, "electron_polaron_mass_m_e": null, "hole_frohlich_coupling": null, "hole_polaron_binding_meV": null, "hole_polaron_mass_m_e": null, "mean_longitudinal_polar_phonon_meV": 56}, "ground_state": {"method": "r²SCAN", "program": "dft", "energy_above_hull_meV_per_atom": 0, "magnetic_order": "none"}, "notes_on_the_results": {"notes": ["ε∞ is 2.57 and ε₀ is 10.9, and 1/ε∞ − 1/ε₀, as a mean over directions, is 0.296. The longitudinal polar modes that screen most lie between 38 and 65 meV.", "Electrons, at a point near k = (0, 0, 0.48): the conductivity mass is 3.1, and α uses ⟨√m⟩² = 3.6, over 2 bands. Summed over the polar modes, α is 8.71, and with a mean phonon of 57 meV the length √(ħ/2mω) is 4.3 Å. The polaron is bound by 621 meV, and its mass is 460. With the band's anisotropy, the coupling is taken to add to the polaron's mass as α = 10.53 would in a round band. The bands' mixing, which is left out, would make the polaron heavier. By direction and band, the masses run from about 1.1 to 14 or more, so one mass stands for them only roughly. The polaron's binding and mass count as no value, since so strongly coupled a carrier may well trap itself and hop, which a large polaron's model doesn't describe. Another valley, 0.09 eV further from the gap, is left out.", "Holes, at the zone-boundary point k = (0, 0, 0.5): the conductivity mass is 8.0, and α uses ⟨√m⟩² = 10, over 2 bands. Summed over the polar modes, α is 14.93, and with a mean phonon of 56 meV the length √(ħ/2mω) is 2.6 Å. The polaron is bound by 1490 meV, and its mass is 9600. With the band's anisotropy, the coupling is taken to add to the polaron's mass as α = 16.46 would in a round band. The bands' mixing, which is left out, would make the polaron heavier. By direction and band, the masses run from about 4.7 to 78 or more, so one mass stands for them only roughly. The polaron's binding and mass are unsure, since so strongly coupled a carrier may well trap itself and hop, which a large polaron's model doesn't describe. None of these numbers for the holes counts as a value, since in r²SCAN another valley, or a flat stretch of the band, lies within 0.05 eV of their edge, and the model leaves that out."]}, "run_times": {"this_property": ["r²SCAN DFPT Γ-point phonons, permittivity and Born charges with their ground state (16 atoms, 48 k-points): 4.9 min on 16 vCPUs (Intel Xeon).", "r²SCAN single point with band energies (16 atoms, 48 k-points, bands at 106 k-points): 8 s on 16 vCPUs (AMD EPYC).", "r²SCAN single point with band energies, 5 runs (16 atoms, 48 k-points): from 3 s (bands at 1 k-point) to 7 s (bands at 56 k-points) on 4 vCPUs (AMD EPYC), summing to 19 s.", "Together these used 81 vCPU-minutes."]}}